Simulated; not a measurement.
{"formula": "TbPaSe4", "space_group": "C2/m", "property": "refractive index and optical absorption", "method": {"name": "r²SCAN+rVV10 by independent particles, moved to HSE06's gap, without excitons, local fields, phonons or spin–orbit coupling", "program": "our DFT code", "known_error": "We have no test with 4f electrons held in the core, and in our tests on 54 other crystals with direct gaps over 1.2 eV, it missed the refractive index measured below the gap by 3% on average."}, "notes": ["The onsets share the error of HSE06's gap. In our three tests on gaps that end in an empty f level, HSE06 without spin–orbit coupling lay 0 to 1.1 eV above the measured optical gap.", "Coordinates of k are in the reciprocal axes of the conventional cell.", "The remaining notes are on the crystal's structure and ground state.", "Few compounds of Pa have been made, so a missing competing phase is likelier than usual.", "Tb is calculated as trivalent, with its 4f electrons held in the core, so their moment and levels are left out. Its PAW file is pslibrary's, regenerated with an added f projector that was set by agreement with VASP.", "The gap in r²SCAN+rVV10 is typically 20 to 30% too narrow, by our tests.", "With spin–orbit coupling a gap in r²SCAN+rVV10 is usually too narrow, so it needn't be nearer the real one than the gap without.", "The ground state's values with spin–orbit coupling are our DFT code's without it, plus the changes that VASP finds in r²SCAN, since our DFT code can't add it with our PAW files that hold 4f electrons in the core."], "caution": "Some of these results are doubtful; see the notes after them.", "structure": {"cell": {"a": 14.24, "b": 4.163, "c": 7.081, "beta": 120.29}, "sites": [["Tb", "2a", 0, 0, 0], ["Pa", "2d", 0, 0.5, 0.5], ["Se", "4i", 0.1242, 0, 0.7811], ["Se", "4i", 0.3778, 0, 0.6981]], "relaxed_in": "r²SCAN+rVV10", "starting_structure": "a calculated one from the Alexandria database"}, "values": {"refractive_index_at_long_wavelengths": 2.59, "electronic_permittivity": 6.72, "refractive_index_at_589_nm": 2.93, "refractive_index_at_589_nm_by_polarisation": {"nearly perpendicular to the bc plane": 2.54, "along b": 3.09, "at 5° from c": 3.11}, "birefringence_at_long_wavelengths": 0.368, "birefringence_at_589_nm": 0.572, "abbe_number": null, "onset_of_direct_absorption_at_1_per_μm_eV": 2.21, "onset_above_band_gap_eV": 0.35, "onset_of_direct_absorption_at_10_per_μm_eV": 2.74, "direct_absorption_at_589_nm_per_μm": 0.061, "efficiency_of_an_ideal_solar_cell_0.5_μm_thick_by_direct_absorption_percent": 15.2}, "ground_state": {"method": "r²SCAN+rVV10", "program": "our DFT code", "energy_above_hull_meV_per_atom": 30, "magnetic_order_without_4f_moments": "none"}, "notes_on_the_results": {"notes": ["Every transition is moved up by 0.80 eV, which makes the least direct gap 1.96 eV, as in HSE06. The band gap in HSE06 is 1.87 eV, and without phonons nothing is absorbed between the two.", "The transition across r²SCAN+rVV10's least direct gap, at the zone-boundary point k = (1, 0, −0.5), is forbidden or nearly so: its Kane energy 2|p|²/m is under 0.01 eV. The first transition at that point whose mean Kane energy is 1 eV or more lies 2.65 eV higher.", "Some polarisation reaches 1 per μm at 2.14 eV, and at 2.56 eV all of them do, a spread of 0.42 eV. The first polarisation lies along b and the last nearly perpendicular to the bc plane, 90° apart.", "Up to 9 eV, the mean ε₂, smoothed by 0.1 eV, has peaks of 7.3 at 3.5 eV, 8.0 at 4.7 eV and 7.1 at 7.0 eV.", "Light of 589 nm lies above the direct gap, so the index there is the real part of a complex one, which we haven't tested and which can change fast with the wavelength. The mean index rises by 0.3196 from 656 to 486 nm, for an Abbe number of 6.0, which doesn't count, since the crystal absorbs at or near those wavelengths.", "Sunlight (AM1.5G) offers 17.8 mA/cm² above the band gap of 1.87 eV, of which a film 500 nm thick on a mirror, with no reflection at its front, absorbs 10.7 by direct transitions. With only the radiative loss of a perfect absorber with that gap, a film's efficiency would be 15.2%.", "Local fields would lower the index and the absorption most for light polarised perpendicular to its layers. In our tests on four layered semiconductors, that index less the one within the layers was 0.2 to 0.6 too high, so a large birefringence may be half the real one, and a small one many times too small or of the wrong sign. If p, d or f levels of Pa form a band edge, spin–orbit coupling mixes them, which can brighten a weak or forbidden transition, though not one that parity forbids, and can shrink the spread between polarisations. The 4f electrons of Tb are held in the core, so every transition from or to them is missing, and the real crystal can absorb light below these onsets. r²SCAN+rVV10 misplaces the f levels of Pa, so the transitions from or to them are unreliable.", "Spin–orbit coupling, which is left out, narrows the least direct gap by an estimated 0.18 eV, and may move the onsets by as much. The absorption at 589 nm could then be much stronger.", "The remaining notes are on the crystal's structure and ground state.", "The ground state's band edges weren't searched for again with spin–orbit coupling, so its gap with that may be too wide."]}, "run_times": {"this_property": ["Our DFT code, HSE06 single point with band energies (6 atoms, 108 k-points, bands at 5 k-points): 3.8 min on 16 vCPUs (Intel Xeon).", "Our DFT code, r²SCAN+rVV10 single point with independent-particle optics (6 atoms, 96 k-points, 48-point k-mesh for the optics, 94 bands, k·p interpolation between the k-points): 83 s on 4 vCPUs (Intel Xeon).", "Our DFT code, r²SCAN+rVV10 single point with independent-particle optics (6 atoms, 96 k-points, 1 k-point for the optics, 28 empty bands): 52 s on 4 vCPUs (Intel Xeon).", "Together these used 70 vCPU-minutes."]}}